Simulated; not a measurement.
{"formula": "PH4Br", "space_group": "P4/nmm", "property": "electric field gradients and quadrupole couplings", "method": {"name": "r²SCAN+rVV10", "program": "dft", "known_error": "In our tests on 74 crystals, 83 quadrupole couplings of various elements lay typically 10% from the measured ones, and within 25% four times in five, though small ones can be far off."}, "notes": ["The gradients are for atoms at rest. Vzz is the tensor's principal value of largest size. A coupling is the size of eQVzz/h, for the isotope's tabulated quadrupole moment Q (Stone, IAEA, INDC(NDS)-0833, 2021).", "Our tests had no ²H.", "The remaining notes are on the crystal's structure and ground state.", "In a crystal of molecules, the gap in r²SCAN+rVV10 was typically 35 to 45% narrower than by G₀W₀ in our tests."], "values": {"sites": {"P": {"Vzz_1e21_V_per_m2": -0.192, "asymmetry": 0.0}, "H": {"Vzz_1e21_V_per_m2": 1.57, "asymmetry": 0.01, "isotope": "2H", "quadrupole_coupling_size_MHz": 0.108, "highest_NQR_line_MHz": 0.081}, "Br": {"Vzz_1e21_V_per_m2": 0.66, "asymmetry": 0.0, "Vzz_axis": "along c", "isotope": "79Br", "quadrupole_coupling_size_MHz": 4.96, "highest_NQR_line_MHz": 2.48}}}, "structure": {"origin_choice": 2, "cell": {"a": 5.921, "c": 4.353}, "sites": [["P", "2a", 0.75, 0.25, 0], ["H", "8i", 0.25, 0.5579, 0.1895], ["Br", "2c", 0.25, 0.25, 0.6145]], "relaxed_in": "r²SCAN+rVV10", "starting_structure": "a calculated one from the Materials Project"}, "ground_state": {"method": "r²SCAN+rVV10", "program": "dft", "energy_above_hull_meV_per_atom": 0, "magnetic_order": "none"}, "notes_on_the_results": {"notes": ["By Löwdin's projections, Br's p orbital along the axis of Vzz holds 1.88 electrons, and the two across it 1.90 each on average. These counts move charge from anions to cations, so they compare only between sites with like neighbours, and to about 0.03 electron. In our tests an imbalance of under 0.2 electron followed the gradient poorly."]}, "run_times": {"this_property": ["r²SCAN+rVV10 single point with electric field gradients (12 atoms, 250 k-points): 8 s on 4 vCPUs (AMD EPYC).", "r²SCAN+rVV10 single point (12 atoms, 250 k-points): 10 s on 4 vCPUs (AMD EPYC).", "Together these used 72 vCPU-seconds."]}}